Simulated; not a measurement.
{"property": "migration barrier of a dopant or an impurity", "host": "Mo", "host_structure": "bcc", "guest": "In", "defect": "In on a site of Mo, paired with a vacancy of Mo", "definition": "The highest point of the lowest path that was found on which the guest can travel without end in at least one direction, counted from the defect's lowest form (a form is a relaxed local minimum). As for diffusion in equilibrium, the path needn't pass through that form, though a guest that starts there has to get out of it first. Only paths on which the vacancy stays within 4.5 Å of the guest's site count, so the path has any way that the vacancy needs round the guest as well as their exchange. It leaves out the energy to form the vacancy.", "method": "Plane-wave PAW DFT in our DFT code, on the host's r²SCAN lattice, with the supercell fixed and all atoms free. Forms were relaxed from many starts and joined by climbing-image elastic bands, in r²SCAN at 420 eV, in 128 sites with 2×2×2 k-points. In all it took 11 relaxations and 11 bands in r²SCAN. r²SCAN's barrier is from single points on the deciding structures, at 520 eV with 4×4×4 k-points. It has no spin polarisation. There is no zero-point, thermal, spin–orbit or added dispersion term.", "known_errors": "r²SCAN missed 10 measured activation energies of solutes in Cu and Al by 0.23 eV on average (at worst 0.56 too low). No other host was checked. The search can miss a lower form or path. A second one, with other random starts and twice the effort, moved 3 of 97 barriers by over 0.1 eV. VASP, on the same structures, came within 0.02 eV of 18 r²SCAN barriers of closed-shell defects in hosts with a gap, on average, and 0.11 at worst.", "migration_barrier_eV": {"r2SCAN": 1.7}, "r2SCAN_barrier_is_for_travel": "in all three dimensions", "highest_hop_in_which_the_guest_moves": {"top_over_the_lowest_form_eV": {"r2SCAN": 0.55}, "top_over_its_own_lower_end_in_r2SCAN_as_relaxed_eV": 0.54}, "diffusion_by_thermal_vacancies": {"about": "The activation energy is the formation energy, less the binding (positive if they attract), plus the migration barrier, all in r²SCAN.", "r2SCAN_vacancy_formation_eV": 3.07, "r2SCAN_binding_of_the_lowest_pair_eV": 0.61, "r2SCAN_activation_energy_eV": 4.15}, "directions": {"about": "These are r²SCAN's as relaxed, and those by extent count from form A. Directions and planes are in the conventional cell, and stand for their equivalents, which together may span more dimensions than one path does. All but the lowest had a lighter search, and so are upper bounds.", "r2SCAN_barriers_by_extent_of_travel_eV": {"in all three dimensions": 1.62}}, "path": {"about": "Structures and energies here are r²SCAN's as relaxed, before the final single points, and energies count from form A. A letter stands for all of a form's copies by symmetry, and a hop may be taken either way. Up to five of the lowest forms are listed, with those on the path. Other atoms than those named may lie well off their sites.", "forms": {"A": {"r2SCAN_energy_eV": 0.0, "is": "In on a site of Mo, with a site of Mo empty 2.7 Å from its own. Nearest to the guest are 10 Mo at 2.75 to 3.03 Å and 3 Mo at 3.29 Å."}, "B": {"r2SCAN_energy_eV": 0.51, "is": "In on a site of Mo, with a site of Mo empty 4.5 Å from its own. Nearest to the guest are 8 Mo at 2.80 to 2.82 Å and 6 Mo at 3.12 to 3.15 Å."}, "C": {"r2SCAN_energy_eV": 0.57, "is": "In on a site of Mo, with a site of Mo empty 3.1 Å from its own. Nearest to the guest are 8 Mo at 2.79 to 2.83 Å and 5 Mo at 3.12 to 3.19 Å."}}, "hops": [{"hop": 1, "between": ["A", "B"], "largest_moves": "Mo by 2.7 Å", "r2SCAN_energies_along_it_eV": [0.0, 0.48, 1.26, 1.54, 1.62, 1.41, 0.83, 0.51], "is_the_highest": true}, {"hop": 2, "between": ["A", "A"], "largest_moves": "In by 2.2 Å", "r2SCAN_energies_along_it_eV": [0.0, 0.29, 0.54, 0.49, 0.14, 0.0]}], "a_sequence_of_hops_that_repeats": [1, 1, 2], "at_the_highest_saddle": "Nearest to the guest are 14 Mo at 2.77 to 3.24 Å."}, "r2SCAN_as_relaxed_by_sites_in_the_supercell_eV": {"128": 1.62}, "structures": {"about": "The cells are the host's r²SCAN ones. The atoms are those within 4.5 Å of the guest, in Å from it, as r²SCAN relaxed them. The saddle needn't lie beside the lowest form.", "space_group": "Im-3m (229)", "conventional_cell_ang": [[3.151, 0.0, 0.0], [0.0, 3.151, 0.0], [0.0, 0.0, 3.151]], "supercell_ang": [[0.0, 12.605, 0.0], [12.605, 0.0, 0.0], [0.0, 0.0, -12.605]], "lowest_form": ["In 0.00 0.00 0.00", "Mo 1.47 -1.80 -1.47", "Mo 1.47 1.47 1.80", "Mo -1.80 1.47 -1.47", "Mo -1.76 1.44 1.76", "Mo -1.76 -1.76 -1.44", "Mo 1.44 -1.76 1.76", "Mo 2.98 -0.16 0.16", "Mo -0.16 -0.16 -2.98", "Mo -0.16 2.98 0.16", "Mo -1.75 -1.75 1.75", "Mo -0.16 -3.29 0.16", "Mo -0.16 -0.16 3.29", "Mo -3.29 -0.16 0.16", "Mo 2.98 -0.16 -2.98", "Mo 2.98 2.98 0.16", "Mo -0.16 2.98 -2.98", "Mo 3.00 -3.33 0.16", "Mo 3.00 -0.16 3.34", "Mo -0.16 -3.33 -3.00", "Mo -0.16 3.00 3.34", "Mo -3.34 -0.16 -3.00", "Mo -3.34 3.00 0.16"], "highest_saddle": ["In 0.00 0.00 0.00", "Mo 1.51 1.51 1.75", "Mo 1.53 -1.74 -1.52", "Mo -1.74 1.53 -1.52", "Mo -1.71 -1.71 -1.50", "Mo 1.50 -1.73 1.71", "Mo -1.73 1.50 1.71", "Mo -1.70 -1.70 1.69", "Mo -0.10 -0.10 -3.03", "Mo 3.07 -0.17 0.13", "Mo -0.17 3.07 0.13", "Mo 2.08 2.08 -0.88", "Mo -0.11 -0.11 3.22", "Mo -0.11 -3.24 0.10", "Mo -3.24 -0.11 0.10", "Mo 3.04 -0.09 -3.04", "Mo -0.09 3.04 -3.04", "Mo -0.11 3.05 3.27", "Mo 3.05 -0.11 3.27", "Mo -0.11 -3.27 -3.06", "Mo -3.27 -0.11 -3.06"]}, "warnings_in_any_run_including_those_set_aside": {"cutoff_below_recommended": "The cutoff of 420 eV is below the recommended 500 eV."}, "run_times": ["a stretch of the search, which is many r²SCAN relaxations and elastic bands, in our DFT code, 2 runs (127 atoms): 4,639 to 6,048 s each on 32 vCPUs (AMD EPYC).", "r²SCAN single point, at the higher cutoff and on the finer mesh, in our DFT code, 3 runs (127 atoms): 311 to 357 s each on 16 vCPUs (AMD EPYC).", "r²SCAN single point, at the higher cutoff and on the finer mesh, in our DFT code, 3 runs (127 atoms): 334 to 498 s each on 32 vCPUs (AMD EPYC).", "r²SCAN relaxation and single point of a cell without the pair, in our DFT code, 3 runs (127 to 128 atoms): 394 to 527 s each on 16 vCPUs (AMD EPYC).", "r²SCAN relaxation and single point of a cell without the pair, in our DFT code, 3 runs (127 to 128 atoms): 544 to 724 s each on 32 vCPUs (AMD EPYC)."]}